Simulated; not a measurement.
{"formula": "HfS0.481Te1.519", "space_group": "P-3m1", "property": "random alloy", "of": {"alloy": "Hf(S1-xTex)2", "x": 0.759}, "method": {"name": "r²SCAN+rVV10 on a special quasirandom cell of 81 atoms, at 0 K and without the entropy of mixing; the gap is HSE06's without spin–orbit coupling, self-consistent on one k-point, plus what a dense mesh adds in the end members, and with degenerate band edges averaged", "program": "The DFT code, and icet 4.0 for the arrangement", "known_error": "In our tests on 27 semiconductors to which it gave under 1 eV, HSE06 missed the measured gap by 0.2 eV on average."}, "notes": ["A point with no name holds a band edge of an end member, and in the alloy may lie on a valley's slope.", "The distances are means over each shared site's 3 nearest atoms.", "The formation energy is relative to hcp Hf, trigonal Te and orthorhombic S₈.", "Coordinates of k are in the reciprocal axes of the conventional cell."], "values": {"band_gap_eV": 0.32, "band_gap_with_spin_orbit_eV": null, "gap_type": "indirect", "valence_top_at": "Γ", "conduction_bottom_at": "L", "least_direct_gap_at_the_points_calculated_eV": 1.35, "gaps_to_the_conduction_edge_at_other_points_eV": {"M": 0.51, "near k = (0, 0.29, 0.26)": 0.65}, "bowing_at_this_x_eV": null, "end_members_gaps_in_this_structure_eV": {"HfS2": 1.86}, "mixing_energy_meV_per_atom": 15.9, "interaction_parameter_eV_per_shared_site": 0.131, "formation_energy_eV_per_atom": -1.164, "density_g_per_cm3": 7.29, "volume_Å3_per_atom": 29.44, "volume_above_vegards_law_percent": 2.8, "mean_nearest_neighbour_distances_Å": {"Hf–S": 2.54, "Hf–Te": 2.88}}, "structure": {"cell": {"a": 3.891, "c": 6.736}, "sites": [["Hf", "1a", 0, 0, 0], [{"S": 0.241, "Te": 0.759}, "2d", "1/3", "2/3", 0.2473]], "relaxed_in": "r²SCAN+rVV10", "starting_structure": "one between the relaxed HfS2 and HfTe2, both begun in the structure of HfS2, which is a calculated one from the Materials Project"}, "ground_state": {"method": "r²SCAN+rVV10", "program": "dft", "energy_above_hull_meV_per_atom": 16}, "notes_on_the_results": {"notes": ["The gap with spin–orbit coupling has no value, since the coupling may have inverted r²SCAN+rVV10's bands, whose gap is 0.07 eV without it. Taken as it stands, the coupling's change of −0.18 eV would give 0.14 eV.", "The bowing has no value, since HfTe2 has no gap in this structure.", "The structure is the supercell's average, in HfS2's symmetry, and the atoms lie up to 0.44 Å from its sites. A learned potential took the relaxation's first steps, and DFT finished it."]}, "run_times": {"this_property": ["r²SCAN+rVV10 single point, 2 runs (3 atoms): 5 s (144 k-points) and 11 s (196 k-points, spin-polarised) on 4 vCPUs.", "r²SCAN+rVV10 relaxation, 2 runs (3 atoms): 4 s (196 k-points, 6 steps) and 17 s (700 k-points, 5 steps) on 4 vCPUs.", "r²SCAN+rVV10 single point with band energies, 3 runs (3 atoms, 196 k-points): from 5 s (bands at 70 k-points) to 6 s (bands at 119 k-points) on 4 vCPUs (AMD EPYC), summing to 16 s.", "r²SCAN+rVV10+SOC single point with band energies (3 atoms, 144 k-points, bands at 11 k-points): 6 s on 4 vCPUs (AMD EPYC).", "The learned potential PET-MAD, first guess at the structure, which DFT may not use (3 atoms): 12 s on 4 vCPUs (Intel Xeon).", "r²SCAN+rVV10 single point, 6 runs (3 atoms): from 5 s (450 k-points, light settings) to 10 s (216 k-points) on 4 vCPUs (AMD EPYC), summing to 46 s.", "r²SCAN+rVV10 relaxation (3 atoms, 450 k-points, 6 steps): 13 s on 4 vCPUs (AMD EPYC).", "r²SCAN+rVV10 relaxation, 2 runs: 13 s (3 atoms, 2,890 k-points, 5 steps) and 3.2 min (81 atoms, 2×2×2 k-mesh, 6 steps) on 16 vCPUs (AMD EPYC).", "r²SCAN+rVV10 single point with band energies, 3 runs (3 atoms): from 5 s (27 k-points, bands at 7 k-points) to 16 s (576 k-points, bands at 320 k-points) on 4 vCPUs (AMD EPYC), summing to 29 s.", "r²SCAN+rVV10 single point with band energies, 2 runs: 10 s (3 atoms, 576 k-points, bands at 943 k-points) and 3.0 min (81 atoms, 1 k-point, bands at 19 k-points) on 16 vCPUs (AMD EPYC).", "The learned potential PET-MAD, relaxations of the shaken end members, with the choice of their supercell (81 atoms): 65 s on 4 vCPUs (AMD EPYC).", "HSE06 single point with band energies, 3 runs (3 atoms, bands at 7 k-points): from 10 s (27 k-points) to 18 s (196 k-points) on 16 vCPUs (AMD EPYC), summing to 45 s.", "icet and the learned potential PET-MAD, search for a special quasirandom structure, and its relaxation to start DFT from (81 atoms): 53 s on 4 vCPUs (AMD EPYC).", "r²SCAN+rVV10+SOC single point with band energies (3 atoms, 27 k-points, bands at 7 k-points): 8 s on 4 vCPUs (AMD EPYC).", "r²SCAN+rVV10+SOC single point with band energies (81 atoms, 1 k-point, bands at 2 k-points): 3.0 min on 16 vCPUs (AMD EPYC).", "HSE06 single point with unfolded bands (81 atoms, 1 k-point, bands at 6 k-points): 1.9 h on 32 vCPUs (AMD EPYC).", "Together these used 63 vCPU-hours.", "Of these, the runs added for a random alloy's supercell (methods run: r²SCAN+rVV10, a learned potential, HSE06, r²SCAN+rVV10+SOC) used 63 vCPU-hours.", "A calculation may also rest on runs that weren't added for it.", "Its runs, timed or not, include those on its pure end members."]}}